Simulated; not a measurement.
{"formula": "ZnMnTeO6", "space_group": "P-31c", "property": "Bader charges", "method": {"name": "r²SCAN+U (U = 1.7 eV on Mn), with Bader's analysis of the density", "program": "our DFT code", "known_error": "In our tests on over 100 crystals, our DFT code's and VASP's mean charges of an element differed by 0.01 e in the median, and by about 0.3 e at most, in perchlorates, where our DFT code's match a calculation with all the electrons."}, "notes": ["A Bader charge is not an oxidation state: in a salt it's usually smaller, and in an alloy it also counts how the atoms share the space.", "Our own script averages the atoms' charges, and gives any maximum of the density on a bond between two like atoms of a non-metal or metalloid to those atoms.", "The values leave out spin–orbit coupling.", "The remaining notes are on the crystal's structure and ground state.", "In our tests on oxides, the gap in r²SCAN with a U missed measured ones by 0.5 eV on average, and was about as often too wide as too narrow.", "r²SCAN+U can choose the wrong magnetic order, or give one to a crystal that really has none."], "structure": {"cell": {"a": 4.981, "c": 8.979}, "sites": [["Zn", "2b", 0, 0, 0], ["Mn", "2c", "1/3", "2/3", 0.25], ["Te", "2d", "2/3", "1/3", 0.25], ["O", "12i", 0.0042, 0.3584, 0.1342]], "relaxed_in": "r²SCAN+U (U = 1.7 eV on Mn)", "starting_structure": "a calculated one from the Alexandria database"}, "values": {"mean_charges_e": {"Zn": 1.47, "Mn": 2.02, "Te": 3.42, "O": -1.15}, "mean_basin_volumes_Å3": {"Zn": 9.2, "Mn": 6.6, "Te": 8.4, "O": 12.0}}, "ground_state": {"method": "r²SCAN+U", "program": "our DFT code", "energy_above_hull_meV_per_atom": 0, "magnetic_order": "antiferromagnetic"}, "run_times": {"this_property": ["Our DFT code, r²SCAN+U single point with Bader charges (36 atoms, 160 k-points, spin-polarised): 68 s on 16 vCPUs (AMD EPYC)."]}}